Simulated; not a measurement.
{"formula": "TiRuIr2", "space_group": "P4/mmm", "property": "electric field gradients and quadrupole couplings", "method": {"name": "r²SCAN", "program": "dft", "known_error": "These runs use's own PAW data, which differ from the ground state's."}, "notes": ["The gradients are for atoms at rest. Vzz is the tensor's principal value of largest size. A coupling is the size of eQVzz/h, for the isotope's tabulated quadrupole moment Q (Stone, IAEA, INDC(NDS)-0833, 2021).", "Spin–orbit coupling is left out, which can move the gradients at and beside Ir. In our tests it moved some heavy elements' by next to nothing, and Bi's in Bi₂Se₃ by over half."], "caution": "Some of these results are doubtful; see the notes after them.", "structure": {"cell": {"a": 3.849, "c": 3.831}, "sites": [["Ti", "1a", 0, 0, 0], ["Ru", "1c", 0.5, 0.5, 0], ["Ir", "2e", 0, 0.5, 0.5]], "relaxed_in": "r²SCAN", "starting_structure": "a calculated one from the Alexandria database"}, "values": {"sites": {"Ti": {"Vzz_1e21_V_per_m2": -0.17, "asymmetry": 0.0, "isotope": "49Ti", "quadrupole_coupling_size_MHz": 1.05, "highest_NQR_line_MHz": 0.224}, "Ru": {"Vzz_1e21_V_per_m2": 0.85, "asymmetry": 0.0, "isotope": "101Ru", "quadrupole_coupling_size_MHz": 9.42, "highest_NQR_line_MHz": 2.83}, "Ir": {"Vzz_1e21_V_per_m2": 6.51, "asymmetry": 0.74, "Vzz_axis": "along c", "isotope": "191Ir", "quadrupole_coupling_size_MHz": 129, "highest_NQR_line_MHz": 70.0}}}, "ground_state": {"method": "r²SCAN", "program": "dft", "energy_above_hull_meV_per_atom": 53, "magnetic_order": "none"}, "notes_on_the_results": {"notes": ["By Löwdin's projections in the DFT code, Ir's d orbitals hold 7.90 electrons, and dxy + dx²−y² − (dxz + dyz)/2 − dz² is −0.05, with z along the axis of Vzz. These counts move charge from anions to cations, so they compare only between sites with like neighbours, and to about 0.03 electron. A positive imbalance makes Vzz more positive, but uneven p orbitals, which aren't counted, often outweigh it.", "The gradient at Ir is less sure than the known error says.", "At Ti and Ru, a coarser mesh of k-points may change the gradient by up to a quarter, or by 0.04 × 10²¹ V/m² where it is small."]}, "run_times": {"this_property": ["r²SCAN single point with electric field gradients (4 atoms, 17,640 k-points): 94 s on 4 vCPUs (Intel Xeon).", "r²SCAN single point with electric field gradients on a coarser k-mesh as a check (4 atoms, 6,750 k-points): 64 s on 4 vCPUs (Intel Xeon).", "r²SCAN single point (4 atoms, 3,456 k-points): 35 s on 4 vCPUs (Intel Xeon).", "Together these used 13 vCPU-minutes."]}}